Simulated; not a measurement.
{"film": "amorphous InGaZnO₄ (cooled at 270 K/ps)", "defect": "one F in place of an O", "series": "F atoms in place of O in amorphous InGaZnO₄ (cooled at 270 K/ps), from site to site", "method": "Plane-wave PAW DFT in our DFT code, at the one k-point (¼, ¼, ¼) and at the film's own fixed lattice. r²SCAN found the structures, with the middle of a smooth cutoff at 330 eV in the searches and then at 540 eV. HSE06, DD-PBE0 and HISS are single points at those structures, at 510 eV. DD-PBE0 has 1/ε∞ = 0.279 of exact exchange, by the film's calculated ε∞, and HISS is a double range-separated hybrid. An even number of electrons was relaxed without spin, and then tested for a lower magnetic state in r²SCAN, but not in the hybrids. \"HSE06, relaxed\" is no single point, but has each structure converged again in HSE06. At each charge DFT relaxed starting structures about the site. Where a first round of those gave a form of the wanted sort, with an even number of electrons, a learned potential proposed more. The lowest form of that sort was taken, which needn't be the lowest in the cell. Where hops were searched, it then settled, step by step, into any lower minimum that it reaches with its charge kept, either over less than 0.2 eV or, if that minimum is no hop away, by a way no higher than its lowest hop. The film wasn't annealed about it. At +1 it's the ion F⁻ at the chosen O's site, or within 2.5 Å of it. At −1, r²SCAN searched for a form that traps two further electrons on metals, of which one lies within 4.2 Å of that site or of the ion. Where there is none, or the level (+1/−1) lies over the conduction edge, it's a shallow donor as far as this search shows, and any such trap is at most metastable. Its starts had the ion at or beside its site, so that form and level are for an ion that has had no time to diffuse away. Parting into a neutral vacancy and a distant ion is often lower, and is estimated apart, where both were calculated. That adds the vacancy's formation energy to that of the added ion that is its cell's lowest in r²SCAN, with no interaction or barrier. Charge 0 wasn't searched, since all three traps of one electron that we tested gave it to the band in a larger cell. A formation energy has the Fermi level at the same method's conduction edge, counts F from ½F₂ and O from ½O₂ at rest, and has Kumagai and Oba's correction for a charge's images. A level (q/q′) is the Fermi level at which those charges' lowest forms tie. Unless they say otherwise, levels are counted from the same method's conduction edge in the perfect cell, with its atoms at rest, so a positive one is in the band. The valence edge is that cell's highest filled level, and a level under it means that the holes would rather be in the band. Two charges' forms may lie at different places, and what is calculated from both then includes the energy of that move. The edges are from a 2×2×2 mesh through Γ. Electrons that spread over more than a quarter of the atoms are the band's, and give no value. Atoms' charges and spins, lengths and harmonic wavenumbers are r²SCAN's, the last with all but the defect's own atoms held. A free energy adds the ideal gases, those atoms' modes and an O₂'s spin states, less the chosen O's three modes for each O of the film that those atoms include or replace, and no other change in the film's vibrations or edges. To see whether the glass itself had relaxed, each of r²SCAN's forms was undone and relaxed, which can miss a gain. A form one hop away wasn't, and may include one. It's the end of a hop that was recorded, and others may end lower. In, Ga and Zn count as bonded to O, F or N within 2.65, 2.35 and 2.5 Å, and to Cl within 0.35 more. Two anions are bonded within 2.1 Å, or 2.3 with Cl. A metal's count of O leaves out an added O₂. Its bond to O is broken or made if it passes that length by 0.15 Å on both sides. Coordinates are in Å from the middle of the defect's anions, or from the O that has most of a lone hole, as are a form's distances to the chosen site and to other forms. The film's change leaves out any atom that is added or taken out, with its bonds.", "film's_making": "The film is modelled by 8 cubic, periodic and stoichiometric cells of 168 atoms, with no surface and no hydrogen of their own. A learned potential cooled each from a melt, at 270 K/ps from 1,900 to 700 K, at no pressure. r²SCAN relaxed the cells to zero pressure, though a cube keeps a shear stress of about 1 GPa, and aged them: it put a vacancy (neutral, and +2) or a proton at each O, or a hydride beside each metal atom, relaxed, undid that and relaxed again, and kept any form that was over 0.04 eV lower with no O–O or metal–metal bond. A wider search can still find lower ones. A sputtered or ALD film isn't made so, and its structure may differ.", "known_errors": "At 30 sites of ten such defects in three compositions, r²SCAN's search was repeated with up to twice the starts and other random shakes. Of their 55 forms, 51 kept their energy within 0.05 eV. The other four differed by 0.3 to 0.5 eV (20 to 35% of r²SCAN's mean gap), two each way, so a search can miss a lower form. The two that fell were among the five traps beside F or Cl, so the level (+1/−1) may well be too high, there by 0.15 eV. In cells four times as large, relaxed again in r²SCAN at the lower cutoff and with no new search, 55 formation energies moved by 0.13 eV, and 39 levels by 0.12 (root mean squares; both about 9% of that gap). Those of charged added O, of two holes and of two trapped electrons moved by up to 0.5. At the same structures, 16 r²SCAN levels differed in VASP by 0.04 eV, and 47 formation energies by 0.08 (root mean squares; 3 and 6% of that gap). From each method's conduction edge, 27 two-electron levels of added O, and of N, F or Cl in an O's place, lay on average 0.60 eV higher in r²SCAN than in the RPA with G₀W₀'s edge, and 0.42 higher in HSE06 (20 and 14% of G₀W₀'s gap). DD-PBE0's and HISS's differed from the RPA's by 2 and 4% of it (root mean squares).", "lab_check": "No energy or level of this defect in an amorphous film was compared with a measurement, so those and their trends with composition are unchecked. In crystals, the enthalpies of making ZnF₂ and GaF₃ from their metals' oxides and F₂, with O₂ given off, were compared with measured ones, at 298 K and with r²SCAN's harmonic modes. HSE06's were 2.5% off (0.05 eV for each F; a root mean square), within our bar of 0.2 eV, r²SCAN's and DD-PBE0's 3%, and HISS's 6%. In crystalline In₂O₃ and ZnO, r²SCAN's search found no form that traps further electrons. That agrees with measured films of In₂O₃ and (Mg,Zn)O, in which F is a shallow donor, though most of their F gives no carrier. HSE06's gap of amorphous InGaZnO₄ is 21% under measured ones, and DD-PBE0's and HISS's are 8 to 9% over.", "cell": {"atoms": "In24 Ga24 Zn24 O96", "side_Å": 12.96, "film's_density_g/cm³": 5.75}, "site": "cell 8, site 125 (InZn3), an O that was chosen at random, apart from its cell's others", "that_O_in_the_perfect_film": {"its_metals_(and_how_many_O_each_has)": "Zn at 1.89 Å (4 O), Zn at 1.95 Å (4 O), Zn at 2.10 Å (5 O), In at 2.17 Å (6 O)", "Bader_charge_e": -1.29, "electron's_potential_energy_over_the_mean_at_O_eV": -0.12, "atoms_within_3.5_Å_of_it_xyz": "O 0.00 0.00 0.00; Zn -0.04 1.39 1.28; Zn -1.80 -0.64 -0.38; Zn 1.46 0.96 -1.17; In 0.92 -1.91 -0.44; O 2.55 -0.70 -0.81; O -1.10 -2.40 -1.03; O -0.29 2.24 -1.80; O -1.41 0.66 2.70; O 1.72 2.74 -0.37; O -2.97 0.69 -1.33; O 1.56 -2.58 1.40; O -3.07 -1.34 0.88; O -0.50 3.24 1.15"}, "cell's_gap_eV": {"r²SCAN": 1.33, "HSE06": 2.42, "DD-PBE0": 3.39, "HISS": 3.34, "HSE06, relaxed": 2.45}, "calculated_static_permittivity_in_the_correction": 12.3, "charges": [{"charge": "+1", "starting_structures": "26", "it_is": "a fluoride ion", "its_anions": [{"atom": "F", "its_metals_(and_how_many_O_each_has)": "Zn at 1.98 Å (3 O), Zn at 2.09 Å (3 O), In at 2.36 Å (5 O), Zn at 2.45 Å (4 O)", "Bader_charge_e": -0.79}], "from_the_chosen_site_Å": 0.17, "film's_change": {"furthest_move": "Zn by 0.22 Å"}, "atoms_within_3.5_Å_xyz": "F 0.00 0.00 0.00; Zn 0.00 1.55 1.23; Zn -1.87 -0.73 -0.57; In 1.07 -2.00 -0.67; Zn 1.73 1.09 -1.35; O -0.99 -2.33 -1.17; O 2.57 -0.62 -0.93; O -0.12 2.15 -1.87; O -1.27 0.65 2.52; O 1.61 -2.52 1.25; O -2.85 0.72 -1.44; O 1.86 2.80 -0.50; O -3.02 -1.36 0.79", "its_own_atoms'_wavenumbers_cm⁻¹": [369, 260, 184], "formation_energy_eV": {"r²SCAN": -0.72, "HSE06": -0.55, "DD-PBE0": -0.16, "HISS": -0.26, "HSE06, relaxed": -0.51}, "of_which_the_images'_correction_in_r²SCAN_eV": 0.13, "to_add_for_a_free_energy_eV": {"against": "1 bar of F₂ and 0.2 bar of O₂", "100 °C": -0.07, "250 °C": -0.1, "400 °C": -0.13}}, {"charge": "−1", "starting_structures": "41, of which 22 shared their charge with a band, or had no bond to hold it", "it_is": "a fluoride ion, with two electrons trapped near it", "its_anions": [{"atom": "F", "its_metals_(and_how_many_O_each_has)": "Zn at 1.99 Å (3 O), Zn at 2.13 Å (3 O), Zn at 2.22 Å (4 O), In at 2.64 Å (3 O)", "Bader_charge_e": -0.8}], "trapped_electrons": {"of_the_highest_filled_level": "In with 3 O has 22% (and gains 0.76 e), Zn with 3 O has 9% (and gains 0.16 e), In with 5 O has 6% (and gains 0.19 e)", "closest_of_those_metals": "In–Zn at 2.75 Å, against 3.84 in the perfect film"}, "from_the_chosen_site_Å": 0.26, "film's_change": {"furthest_move": "In by 2.38 Å", "move_over_0.5_Å": "1 In, 1 O and 1 Zn", "bonds_broken": "3 In–O and 1 Zn–O", "bonds_made": "1 In–O and 1 Zn–O"}, "atoms_within_3.5_Å_xyz": "F 0.00 0.00 0.00; Zn -1.63 -0.95 -0.63; Zn 0.86 1.54 1.19; Zn 1.47 0.70 -1.51; In 2.29 -0.81 1.04; O -0.17 1.97 -1.94; O 2.53 -0.91 -1.02; O 1.81 2.38 -0.46; O -0.97 -2.50 -1.47; O -1.42 0.57 2.69; O -2.84 0.47 -1.49; O -0.28 3.10 1.06; O -2.84 -1.57 0.74", "its_own_atoms'_wavenumbers_cm⁻¹": [359, 190, 182], "trapped_electrons'_Kohn–Sham_level_from_the_conduction_edge_eV": {"r²SCAN": -0.71, "HSE06": -1.37, "DD-PBE0": -2.25, "HISS": -1.9, "HSE06, relaxed": -1.39}, "formation_energy_eV": {"r²SCAN": -0.06, "HSE06": -0.31, "DD-PBE0": -0.72, "HISS": -0.57, "HSE06, relaxed": -0.35}, "of_which_the_images'_correction_in_r²SCAN_eV": 0.05, "to_add_for_a_free_energy_eV": {"against": "1 bar of F₂ and 0.2 bar of O₂", "100 °C": -0.08}}], "between_the_charges'_forms_in_r²SCAN_Å": {"+1 and −1": 0.2}, "levels_from_the_conduction_edge_eV": {"(+1/−1)": {"r²SCAN": 0.33, "HSE06": 0.12, "DD-PBE0": -0.28, "HISS": -0.16, "HSE06, relaxed": 0.08}}, "stablest_of_these_charges_at_the_conduction_edge,_before_any_hop": {"r²SCAN": "+1", "HSE06": "+1", "DD-PBE0": "−1", "HISS": "−1", "HSE06, relaxed": "+1"}, "those_methods_agree_on_it": false, "formation_energy_of_this_site's_bare_vacancy,_before_any_settling_elsewhere,_by_charge_eV": {"+2": {"r²SCAN": 3.71, "HSE06": 3.86, "DD-PBE0": 4.68, "HISS": 4.68, "HSE06, relaxed": 3.95}, "0": {"r²SCAN": 3.5, "HSE06": 3.25, "DD-PBE0": 3.3, "HISS": 3.59, "HSE06, relaxed": 3.24}}, "energy_of_filling_it_from_½F₂,_with_electrons_at_the_conduction_edge_eV": {"from charge 0 to +1": {"r²SCAN": -4.22, "HSE06": -3.79, "DD-PBE0": -3.46, "HISS": -3.85, "HSE06, relaxed": -3.75}, "from charge +2 to +1": {"r²SCAN": -4.43, "HSE06": -4.41, "DD-PBE0": -4.84, "HISS": -4.94, "HSE06, relaxed": -4.46}}, "if_it_parts_into_that_vacancy_and_a_distant_ion": {"added_ions_compared_in_this_cell": 1, "formation_energy_of_the_lowest_at_−1_eV": {"r²SCAN": -3.14, "HSE06": -2.98, "DD-PBE0": -3.4, "HISS": -3.39, "HSE06, relaxed": -3.03}, "its_sum_with_the_neutral_vacancy's_eV": {"r²SCAN": 0.36, "HSE06": 0.27, "DD-PBE0": -0.1, "HISS": 0.2, "HSE06, relaxed": 0.21}, "that_sum_over_the_searched_form_at_−1_eV": {"r²SCAN": 0.42, "HSE06": 0.58, "DD-PBE0": 0.62, "HISS": 0.77, "HSE06, relaxed": 0.56}, "level_(+1/−1)_with_that_sum,_from_the_conduction_edge_eV": {"r²SCAN": 0.54, "HSE06": 0.41, "DD-PBE0": 0.03, "HISS": 0.23, "HSE06, relaxed": 0.36}}, "notes": ["At charge −1, the film doesn't go back once the defect is undone, but in r²SCAN stays 0.49 eV over where it began.", "In r²SCAN, HSE06 and relaxed HSE06 it's a shallow donor here, unless the ion can leave its site behind, and this form at −1 is at most metastable."], "note_on_the_runs": "A run of rough relaxations has up to four, with the time of all and the steps of the longest.", "run_times": ["rough r²SCAN relaxations of a search, in our DFT code, 28 runs (168 atoms): 102 to 3,398 s each on 4 vCPUs (AMD EPYC, Intel Xeon).", "relaxations with a learned potential, and not DFT (168 atoms): 5 s on one shared H100.", "r²SCAN relaxation and single point, in our DFT code, 4 runs (168 atoms): 210 to 320 s each on 8 vCPUs (AMD EPYC, Intel Xeon).", "single points in HSE06, DD-PBE0, HISS, with the search for lower states, in our DFT code, 2 runs (168 atoms): 42 to 68 s each on one H100.", "HSE06 relaxation and single point, in our DFT code, 2 runs (168 atoms): 26 to 40 s each on one H100.", "r²SCAN force constants by finite differences, in our DFT code, 3 runs (168 atoms): 282 to 502 s each on 8 vCPUs (AMD EPYC, Intel Xeon).", "the molecule F₂ in each method, with its modes, in our DFT code (2 atoms): 166 s on 8 vCPUs (AMD EPYC).", "the molecule O₂ in each method, in our DFT code (2 atoms): 69 s on one H200.", "rough r²SCAN relaxations of a search, in our DFT code (168 atoms): 49 s on 8 vCPUs (AMD EPYC).", "single points in HSE06, DD-PBE0, HISS, with the search for lower states, in our DFT code (168 atoms): 39 s on one H200.", "HSE06 relaxation and single point, in our DFT code (168 atoms): 20 s on one H200.", "single points in r²SCAN, HSE06, DD-PBE0, HISS, with the search for lower states, in our DFT code (168 atoms): 117 s on one H200.", "single points in HSE06, with the search for lower states, in our DFT code (168 atoms): 37 s on one H200."]}